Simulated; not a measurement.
{"formula": "C3H4AgN3", "space_group": "Pna2_1", "property": "Bader charges", "method": {"name": "r²SCAN+rVV10, with Bader's analysis of the density", "program": "our DFT code", "known_error": "In our tests on over 100 crystals, our DFT code's and VASP's mean charges of an element differed by 0.01 e in the median, and by about 0.3 e at most, in perchlorates, where our DFT code's match a calculation with all the electrons."}, "notes": ["Sites are numbered by element in the order of the structure's list, and are given only where an element's atoms differ by 0.05 e or more.", "A Bader charge is not an oxidation state: in a salt it's usually smaller, and in an alloy it also counts how the atoms share the space.", "Our own script averages the atoms' charges, and gives any maximum of the density on a bond between two like atoms of a non-metal or metalloid to those atoms.", "The remaining notes are on the crystal's structure and ground state.", "The gap in r²SCAN+rVV10 is typically 20 to 30% too narrow, by our tests."], "values": {"mean_charges_e": {"Ag": 0.59, "C": 0.71, "N": -0.97, "H": 0.04}, "charges_of_unlike_sites_e": {"C1": -0.01, "C2": 1.07, "C3": 1.08, "N1": -0.8, "N2": -0.81, "N3": -1.29, "H1": 0.04, "H2": 0.01, "H3": 0.05, "H4": 0.07}, "mean_basin_volumes_Å3": {"Ag": 22.7, "C": 7.9, "N": 12.4, "H": 5.9}}, "structure": {"cell": {"a": 11.099, "b": 11.024, "c": 3.505}, "sites": [["Ag", "4a", 0.1149, 0.0998, 0], ["C", "4a", 0.0702, 0.6379, 0.345], ["C", "4a", 0.1316, 0.7443, 0.5128], ["C", "4a", 0.236, 0.3598, 0.2431], ["N", "4a", 0.0765, 0.8478, 0.5953], ["N", "4a", 0.1627, 0.9233, 0.7435], ["N", "4a", 0.25, 0.7473, 0.6023], ["H", "4a", 0.014, 0.3334, 0.7122], ["H", "4a", 0.0494, 0.5699, 0.5627], ["H", "4a", 0.1284, 0.5954, 0.1331], ["H", "4a", 0.1518, 0.3954, 0.347]], "relaxed_in": "r²SCAN+rVV10", "starting_structure": "a measured one from the Crystallography Open Database"}, "ground_state": {"method": "r²SCAN+rVV10", "program": "our DFT code", "energy_above_hull_meV_per_atom": 216, "magnetic_order": "none"}, "notes_on_the_results": {"notes": ["The remaining notes are on the crystal's structure and ground state.", "Its volume ends 8% smaller and its cell's c ends 8% shorter than in the measured structure from which it began."]}, "run_times": {"this_property": ["Our DFT code, r²SCAN+rVV10 single point with Bader charges (44 atoms, 108 k-points): 30 s on 16 vCPUs (AMD EPYC)."]}}